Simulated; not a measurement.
{"formula": "GdNpO4", "space_group": "P4/mmm", "property": "refractive index and optical absorption", "method": {"name": "r²SCAN by independent particles, moved to HSE06's gap, without excitons, local fields, phonons or spin–orbit coupling", "program": "dft", "known_error": "In our test on PbTe, whose gap spin–orbit coupling nearly closes, this method falsely made it a solar cell of 28% efficiency."}, "notes": ["Spin–orbit coupling, which is left out, splits a partly filled f shell, and may change the gap and this spectrum markedly.", "The onsets share the error of HSE06's gap. We have no test on such magnets, and in our tests on four magnetic dioxides of actinides HSE06 missed the measured gap by 0.3 eV on average.", "The remaining notes are on the crystal's structure and ground state.", "A partly filled 5f shell has several states in r²SCAN, and a calculation can end in one that is up to 0.1 eV per atom above the lowest, with another gap and another ranking of the magnetic orders.", "The ground state's moments on neptunium are the spins alone, without the orbital moments that spin–orbit coupling brings. The real moments on neptunium, and their order, may be quite different, or they may vanish.", "r²SCAN puts the filled 5f levels of neptunium too high and the empty ones too low, so the real gap may be much wider than r²SCAN's, as it was by 1.5 to 2 eV in our tests of three dioxides.", "The ground state's two gaps alone don't show whether spin–orbit coupling has inverted the bands.", "With spin–orbit coupling a gap in r²SCAN is usually too narrow, unless the bands are inverted, so it needn't be nearer the real one than the gap without.", "r²SCAN can choose the wrong magnetic order, or give one to a crystal that really has none."], "caution": "Some of these results are doubtful; see the notes after them.", "structure": {"cell": {"a": 3.778, "c": 5.398}, "sites": [["Gd", "1a", 0, 0, 0], ["Np", "1d", 0.5, 0.5, 0.5], ["O", "4i", 0, 0.5, 0.2657]], "relaxed_in": "r²SCAN", "starting_structure": "a calculated one, made by putting other elements into a structure from the Materials Project or the Crystallography Open Database and relaxing it with the learned potential PET-OMat"}, "values": {"refractive_index_at_long_wavelengths": 2.47, "electronic_permittivity": 6.09, "refractive_index_at_589_nm": 2.75, "refractive_index_at_589_nm_by_polarisation": {"across c": 2.94, "along c": 2.33}, "birefringence_at_long_wavelengths": 0.332, "birefringence_at_589_nm": 0.606, "abbe_number": null, "onset_of_direct_absorption_at_1_per_μm_eV": 2.61, "onset_above_band_gap_eV": 0.54, "onset_of_direct_absorption_at_10_per_μm_eV": 2.69, "direct_absorption_at_589_nm_per_μm": 0, "efficiency_of_an_ideal_solar_cell_0.5_μm_thick_by_direct_absorption_percent": 10.3}, "ground_state": {"method": "r²SCAN", "program": "dft", "energy_above_hull_meV_per_atom": 34, "magnetic_order": "ferromagnetic", "kind_of_order_is_decided_in_this_method": false}, "notes_on_the_results": {"notes": ["Spin–orbit coupling takes much of r²SCAN's gap, so this spectrum, which lacks it, may be far from the real one.", "Every transition is moved up by 1.90 eV, which makes the least direct gap 2.33 eV, as in HSE06. The band gap in HSE06 is 2.07 eV, and without phonons nothing is absorbed between the two.", "The transition across r²SCAN's least direct gap, at Γ, is forbidden or nearly so: its Kane energy 2|p|²/m is under 0.01 eV. No transition at that point up to 3.0 eV higher has a mean Kane energy of 1 eV.", "Some polarisation reaches 1 per μm at 2.61 eV, and at 2.73 eV all of them do, a spread of 0.12 eV. By axis, it is first reached at 2.61 eV across c and 2.73 eV along c.", "Up to 9 eV, the mean ε₂, smoothed by 0.1 eV, has peaks of 8.1 at 2.9 eV, 2.9 at 4.2 eV and 5.3 at 5.6 eV.", "The mean index rises by 0.5141 from 656 to 486 nm, for an Abbe number of 3.4, which doesn't count, since the crystal absorbs at or near those wavelengths.", "Sunlight (AM1.5G) offers 13.0 mA/cm² above the band gap of 2.07 eV, of which a film 500 nm thick on a mirror, with no reflection at its front, absorbs 6.4 by direct transitions. With only the radiative loss of a perfect absorber with that gap, a film's efficiency would be 10.3%. That is as uncertain as the absorption near the edge.", "The shift exceeds the gap that it corrects, so the strength of the absorption near the edge is uncertain. Where that absorption is strong, the index is uncertain too, even at long wavelengths. In a magnet one shift for all transitions is crude, and those within an ion's own shell, which colour many such crystals, are missing. With Np, spin–orbit coupling could lower the edge by anything from almost nothing to about 1.2 eV, and no value from this spectrum is corrected for that. If p, d or f levels of Np form a band edge, spin–orbit coupling mixes them, which can brighten a weak or forbidden transition, though not one that parity forbids, and can shrink the spread between polarisations. r²SCAN misplaces the f levels of Gd and Np, so the transitions from or to them are unreliable.", "The remaining notes are on the crystal's structure and ground state.", "The crystal lies 34 meV per atom above another structure of this formula, one built by analogy with a form of GdPaO₄, in space group Fddd.", "The magnetic order is undecided, since the lowest states are too close to rank with confidence."]}, "run_times": {"this_property": ["HSE06 single point with band energies, 2 runs (6 atoms, 108 k-points, bands at 5 k-points, spin-polarised): 35 to 45 s each on 16 vCPUs (AMD EPYC).", "PBEsol+U single point, 2 runs (6 atoms, 32 k-points, spin-polarised): 6 s each on 4 vCPUs.", "PBEsol+U search for the lowest filling of the orbitals (6 atoms, 32 k-points, spin-polarised, light settings): 36 s on 4 vCPUs (Intel Xeon Platinum 8488C).", "r²SCAN single point with independent-particle optics, 2 runs (6 atoms, 512 k-points, spin-polarised): 92 s (1 k-point for the optics, 32 empty bands) and 9.6 min (42 empty bands, k·p interpolation between the k-points) on 4 vCPUs (Intel Xeon).", "Together these used 69 vCPU-minutes."]}}